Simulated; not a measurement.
{"formula": "HfNbMo2", "space_group": "P4/mmm", "property": "optical response and colour of a metal", "method": {"name": "r²SCAN", "program": "dft", "known_error": "In our tests on 21 metals, its reflectance near 633 nm missed the measured one by 4 percentage points in the median, but by 19 to 28 in copper, TiN and AuAl₂, and in an earlier test by 38 in VN."}, "notes": ["The spectrum is that of independent particles, without local fields or spin–orbit coupling. The free electrons' damping isn't calculated, but taken as 0.1 eV. The transitions between bands are smeared by 0.1 eV, and their lifetimes, which would smooth peaks and dips, are left out.", "A reflectance is a flat surface's at normal incidence, and the colour is that of its mirror reflection in daylight. They and ε are means over polarisations. The film is free-standing and has that mean ε, and the sunlight is AM1.5G. The sphere is far smaller than the wavelength, and a value for a range is a mean over photon energy. The dip is the lowest clear local minimum from 390 to 750 nm, and its place is only rough.", "The lowest plasmon is taken as the first energy at which ε₁ rises through zero with an ε₂ under 2, or under 5 if that zero is sharp. The strongest peak of energy loss can lie far higher. Over 8 eV ε₁ often grazes zero, so the plasmon can be many eV wide, and another zero could have counted. Its energy hasn't been tested against measurement."], "structure": {"cell": {"a": 3.244, "c": 6.612}, "sites": [["Hf", "1a", 0, 0, 0], ["Nb", "1b", 0, 0, 0.5], ["Mo", "2h", 0.5, 0.5, 0.2631]], "relaxed_in": "r²SCAN", "starting_structure": "a calculated one from the Alexandria database"}, "values": {"unscreened_plasma_energy_of_free_electrons_eV": 7.22, "least_unscreened_plasma_energy_over_polarisations_eV": 7.1, "polarisation_of_plasmon_and_onset": "none, as they are those of the mean ε", "lowest_plasmon_eV": 12.58, "interband_onset_eV": null, "reflectance_percent": {"450 nm": 49, "550 nm": 51, "633 nm": 56, "650 nm": 59}, "permittivity_at_633_nm": {"ε1": -4.8, "ε2": 14}, "dip_in_reflectance": {"wavelength_nm": 480, "reflectance_percent": 48}, "interband_ε2": {"0.5 eV": 100, "0.75 eV": 60, "1 eV": 36, "1.25 eV": 32, "1.5 eV": 18, "2 eV": 14, "3 eV": 19, "5 eV": 16}, "plasmonic_quality_−ε1/ε2_at_633_nm": 0.34, "colour_CIELAB": {"L*": 77, "a*": 3, "b*": 3, "C*": 4}, "sunlight_absorbed_by_an_opaque_piece_percent": 32, "daylight_through_a_10_nm_film_percent": 28, "width_of_hyperbolic_range_eV": 0.0, "absorption_of_a_small_sphere_in_water_um2_per_um3": {"400 to 700 nm": 15, "700 to 1350 nm": 3.2}, "mean_interband_ε2_from_800_to_2500_nm": 44}, "ground_state": {"method": "r²SCAN", "program": "dft", "energy_above_hull_meV_per_atom": 94, "magnetic_order": "none"}, "notes_on_the_results": {"notes": ["The free electrons' plasma energy is 7.22 eV (7.3 across c and 7.1 along c). The mean ε₁ first rises through zero at 2.34 eV, but with an ε₂ of 16 that is too damped to count as a plasmon. The lowest zero that is sharp, or has little loss, is the plasmon at 12.58 eV.", "Up to 8 eV, the mean ε₂ of the transitions between bands has a local peak of 23 at 4.0 eV. It is already over 1 at 0.3 eV, the lowest energy that is looked at, so no onset is given. A clear window, in which it stays under 1 just above the plasmon, is looked for only where the plasmon lies under 5 eV.", "At 633 nm, depending on the polarisation, it reflects 57% across c and 54% along c, a contrast of 3 points.", "The absorption of a small sphere of it in water has no strong, clear peak between 0.5 and 5 eV, but rises to 35 μm² per μm³ by 5 eV. The sphere's plasmon needs ε₁ near −3.5 and a small ε₂.", "From 2.10 eV to 2.46 eV, ε₁ is negative for one polarisation and positive for another, and that is the widest of several such stretches. But to count as hyperbolic it has to be larger in size than ε₂ in both, and no such range is 0.05 eV wide. Within that stretch it comes nearest at 2.23 eV, where ε is −1.6 + 15i across c and 1.9 + 18i along c."]}, "run_times": {"this_property": ["r²SCAN single point with independent-particle optics (4 atoms, 968 k-points, 484-point k-mesh for the optics, 77 bands, k·p interpolation between the k-points): 33 s on 4 vCPUs (AMD EPYC)."]}}